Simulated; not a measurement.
{"formula": "ThU8O18", "space_group": "P-1", "property": "relaxed structure and formation energy", "method": {"name": "r²SCAN+U (U = 1 eV on uranium)", "program": "dft", "known_error": "On oxides and halides of Ce and uranium in our tests, it missed measured formation enthalpies by 0.04 eV per atom on average."}, "notes": ["A learned potential took the relaxation's first steps, and DFT finished it. No distortion of lower symmetry was looked for, except any that an order of spins or orbitals brings, so the crystal may be unstable against one.", "The values with spin–orbit coupling rest on a further run, with no atom moved and the spins started along c. All the others leave it out.", "The hull is built from a list of measured and predicted phases of these elements, in the same method. Most of those were relaxed by a learned potential and then loosely by DFT, which in a few left the potential's cell as it was.", "The energies of the metals with a U, and of O₂, F₂ and Cl₂, each have a shift that is fitted to measured formation enthalpies.", "A label such as U1 counts that element's sites, in the structure's order.", "The formation energy is relative to fcc Th, uranium's fitted energy and O₂'s fitted energy.", "Our list of phases has no other structure of this formula, so none was compared.", "The moments on uranium are the spins alone, without the orbital moment, which opposes the spin and is usually as large or larger. The real moments on uranium, and their order, may be quite different, or they may vanish.", "Thorium and uranium have no stable isotopes, so this crystal is radioactive.", "The formation energy isn't corrected for spin–orbit coupling.", "In our tests on UO₂, CeO₂ and CeF₃, the gap in r²SCAN+U was about 1 to 3 eV too narrow (against the measured gaps in Chen and Kaltsoyannis, J. Phys. Chem. C 126, 11426, 2022; Lukens et al., Chemical Science, 2023; and Itoh et al., Journal of Luminescence, 2009).", "With spin–orbit coupling a gap in r²SCAN+U is usually too narrow, so it needn't be nearer the real one than the gap without.", "r²SCAN+U can choose the wrong magnetic order, or give one to a crystal that really has none."], "caution": "Some of these results are doubtful; see the notes after them.", "structure": {"cell": {"a": 6.681, "b": 6.733, "c": 8.716, "alpha": 82.91, "beta": 75.84, "gamma": 80.73}, "sites": [["Th", "1a", 0, 0, 0], ["U", "2i", 0.1136, 0.2225, 0.5546], ["U", "2i", 0.2228, 0.4438, 0.1127], ["U", "2i", 0.3349, 0.6657, 0.666], ["U", "2i", 0.4443, 0.8879, 0.2256], ["O", "2i", 0.0406, 0.5495, 0.6356], ["O", "2i", 0.0769, 0.6659, 0.9169], ["O", "2i", 0.1403, 0.7761, 0.2004], ["O", "2i", 0.1932, 0.895, 0.4821], ["O", "2i", 0.2582, 0.0027, 0.7578], ["O", "2i", 0.3126, 0.1176, 0.0378], ["O", "2i", 0.3556, 0.2286, 0.3181], ["O", "2i", 0.4282, 0.3292, 0.5887], ["O", "2i", 0.4723, 0.4539, 0.8605]], "relaxed_in": "r²SCAN+U (U = 1 eV on uranium)", "before_relaxation": {"source": "a calculated one from the Materials Project", "space_group": "P-1", "cell": {"a": 6.67, "b": 6.732, "c": 8.654, "alpha": 82.54, "beta": 75.19, "gamma": 80.68}, "sites": [["Th", "1a", 0, 0, 0], ["U", "2i", 0.1119, 0.2256, 0.5524], ["U", "2i", 0.2253, 0.442, 0.1127], ["U", "2i", 0.3331, 0.6683, 0.6653], ["U", "2i", 0.4448, 0.8857, 0.2248], ["O", "2i", 0.019, 0.5573, 0.6362], ["O", "2i", 0.0812, 0.6652, 0.9073], ["O", "2i", 0.1488, 0.7726, 0.1877], ["O", "2i", 0.1961, 0.882, 0.4684], ["O", "2i", 0.2475, 0.0087, 0.7428], ["O", "2i", 0.3138, 0.1205, 0.0199], ["O", "2i", 0.3623, 0.2113, 0.3021], ["O", "2i", 0.4121, 0.3363, 0.574], ["O", "2i", 0.4761, 0.4566, 0.8526]]}}, "values": {"formation_energy_eV_per_atom": -3.751, "energy_above_hull_meV_per_atom": 11, "band_gap_eV": 1.38, "density_g_per_cm3": 10.77, "volume_Å3_per_atom": 13.84, "magnetic_order": "antiferromagnetic", "kind_of_order_is_decided_in_this_method": false, "net_moment_μB_per_formula_unit": 0.0, "band_gap_with_spin_orbit_eV": 1.22, "dimensions_of_bonding": 3, "is_polar": false, "nearest_neighbours_Å": {"U–O": 2.27, "Th–O": 2.38}, "neighbours": {"Th": "8 O at 2.38 to 2.46 Å [ThO₈ cube]", "U1, U2, U3 and U4": "8 O at 2.27 to 2.47 Å [UO₈ cube]", "O1, O4, O7, O8 and O9": "4 U at 2.27 to 2.46 Å", "O2, O3, O5 and O6": "3 U at 2.27 to 2.47 Å and 1 Th at 2.38 to 2.46 Å"}, "shortest_distances_of_other_pairs_Å": {"U–U": 3.83, "Th–U": 3.87}, "lowest_mixture_of_other_formulas": [{"formula": "UO2", "space_group": "Cmce", "share_of_atoms": 0.889, "formation_energy_eV_per_atom": -3.696, "structure_is_from": "our own calculations"}, {"formula": "ThO2", "space_group": "Fm-3m", "share_of_atoms": 0.111, "formation_energy_eV_per_atom": -4.293, "structure_is_from": "the Materials Project"}], "energy_above_that_mixture_meV_per_atom": 11}, "notes_on_the_results": {"notes": ["Through its 8 O, Th shares edges with 12 U. Through their 8 O, U1 and U3 each share edges with 1 Th and 11 U. Through their 8 O, U2 and U4 each share edges with 2 Th and 10 U.", "The magnetic order is undecided, since the lowest states are too close to rank with confidence.", "The gap depends on the order: in r²SCAN+U and on the same k-points, another state, with a net moment of 16.0 μB per formula unit, has a gap that is 0.20 eV narrower.", "Occupations of the f shells' natural orbitals, out of 1 for each spin, with U = 1 eV on uranium: U1, majority 0.99, 0.98, 0.14, 0.10, 0.06, 0.05 × 2 and minority 0.13, 0.06 × 2, 0.05, 0.04 × 2, 0.03; U2, majority 0.99, 0.98, 0.15, 0.09, 0.06, 0.05 × 2 and minority 0.13, 0.06, 0.05 × 2, 0.04 × 2, 0.03; U3, majority 0.99, 0.98, 0.15, 0.09, 0.06, 0.05 × 2 and minority 0.12, 0.06, 0.05 × 2, 0.04 × 2, 0.03; U4, majority 0.98 × 2, 0.15, 0.10, 0.05 × 3 and minority 0.13, 0.07, 0.05 × 2, 0.04 × 2, 0.03. These 5f orbitals are found without spin–orbit coupling, which would mix them, so the real states are combinations of them.", "The electrons with a U may settle in several states, and this is the lowest that a search found in this cell.", "Whether the band gap is direct is left open, since the calculated cell is nearly 9 copies of a smaller one, whose bands it folds together."]}, "run_times": {"relaxation_and_ground_state": ["The learned potential PET-OMat, first guess at the structure, which DFT may not use (27 atoms): 8 s on 4 vCPUs (Intel Xeon).", "r²SCAN+U single point, 63 runs: from 26 s (27 atoms, 18 k-points, spin-polarised, light settings) to 20 min (54 atoms, 18 k-points, spin-polarised, light settings) on 16 vCPUs, summing to 7.9 h.", "r²SCAN+U single point, 7 runs (spin-polarised): from 11 min (27 atoms, 120 k-points) to 2.2 h (108 atoms, 36 k-points) on 32 vCPUs (Intel Xeon), summing to 4.8 h.", "r²SCAN+U search for the lowest filling of the orbitals, 2 runs (27 atoms, spin-polarised, light settings): 4.1 min (8 k-points) and 19 min (12 k-points) on 4 vCPUs.", "r²SCAN+U relaxation, with its SCF unconverged, 2 runs (27 atoms, 32 k-points, spin-polarised): 5.0 min and 20 min (9 steps) on 16 vCPUs (Intel Xeon).", "r²SCAN+U relaxation, with its SCF unconverged (108 atoms, 36 k-points, spin-polarised): 56 min on 32 vCPUs (Intel Xeon).", "r²SCAN+U relaxation, 2 runs (27 atoms, 32 k-points, spin-polarised): 47 min (10 steps) and 55 min (13 steps) on 16 vCPUs (Intel Xeon).", "r²SCAN+U relaxation (108 atoms, 36 k-points, spin-polarised, 7 steps): 4.3 h on 32 vCPUs (Intel Xeon).", "r²SCAN+U single point, stopped by an error (108 atoms, 8 k-points, spin-polarised, light settings): 14 min on 16 vCPUs (Intel Xeon).", "r²SCAN+U single point, with its SCF unconverged, 3 runs (27 atoms, spin-polarised): from 8.3 min (120 k-points) to 30 min (144 k-points) on 16 vCPUs (Intel Xeon), summing to 64 min.", "r²SCAN+U relaxation, out of memory (108 atoms, 36 k-points, spin-polarised): 10 s on 32 vCPUs (Intel Xeon).", "r²SCAN+U single point with band energies, 3 runs (27 atoms, spin-polarised): from 76 s (18 k-points, bands at 12 k-points) to 6.2 min (144 k-points, bands at 16 k-points) on 16 vCPUs, summing to 12 min.", "r²SCAN+U+SOC single point with band energies (27 atoms, 18 k-points, bands at 12 k-points): 21 min on 16 vCPUs (Intel Xeon).", "r²SCAN+U+SOC single point with band energies (27 atoms, 18 k-points, with a search for the band edges over many further k-points): 97 min on 32 vCPUs (Intel Xeon).", "Together these used 564 vCPU-hours."]}}